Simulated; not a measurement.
{"formula": "SrZr(BO3)2", "space_group": "R-3", "property": "electric field gradients and quadrupole couplings", "method": {"name": "r²SCAN", "program": "dft", "known_error": "In our tests on 74 crystals, 83 quadrupole couplings of various elements lay typically 10% from the measured ones, and within 25% four times in five, though small ones can be far off."}, "notes": ["The gradients are for atoms at rest. Vzz is the tensor's principal value of largest size. A coupling is the size of eQVzz/h, for the isotope's tabulated quadrupole moment Q (Stone, IAEA, INDC(NDS)-0833, 2021).", "The remaining notes are on the crystal's structure and ground state.", "The gap in r²SCAN is typically 20 to 30% too narrow, by our tests."], "caution": "Some of these results are doubtful; see the notes after them.", "structure": {"cell": {"a": 5.049, "c": 16.655}, "sites": [["Sr", "3a", 0, 0, 0], ["Zr", "3b", 0, 0, 0.5], ["B", "6c", 0, 0, 0.2401], ["O", "18f", 0.0375, 0.4268, 0.908]], "relaxed_in": "r²SCAN", "starting_structure": "a calculated one, made by putting other elements into a structure from the Materials Project or the Crystallography Open Database and relaxing it with the learned potential PET-OMat"}, "values": {"sites": {"Sr": {"Vzz_1e21_V_per_m2": -1.85, "asymmetry": 0.0, "isotope": "87Sr", "quadrupole_coupling_size_MHz": 13.6, "highest_NQR_line_MHz": 2.27}, "Zr": {"Vzz_1e21_V_per_m2": -2.13, "asymmetry": 0.0, "isotope": "91Zr", "quadrupole_coupling_size_MHz": 9.06, "highest_NQR_line_MHz": 2.72}, "B": {"Vzz_1e21_V_per_m2": 2.72, "asymmetry": 0.0, "Vzz_axis": "along c", "isotope": "11B", "quadrupole_coupling_size_MHz": 2.67, "highest_NQR_line_MHz": 1.34}, "O": {"Vzz_1e21_V_per_m2": -5.4, "asymmetry": 0.97, "isotope": "17O", "quadrupole_coupling_size_MHz": 3.35, "highest_NQR_line_MHz": 0.889}}}, "ground_state": {"method": "r²SCAN", "program": "dft", "energy_above_hull_meV_per_atom": 0, "magnetic_order": "none"}, "notes_on_the_results": {"notes": ["By Löwdin's projections, B's p orbital along the axis of Vzz holds 0.52 electrons, and the two across it 0.64 each on average. These counts move charge from anions to cations, so they compare only between sites with like neighbours, and to about 0.03 electron. In our tests an imbalance of under 0.2 electron followed the gradient poorly.", "Where the asymmetry is near 1, Vzz's sign and axis say little."]}, "run_times": {"this_property": ["r²SCAN single point with electric field gradients (10 atoms, 320 k-points): 7 s on 4 vCPUs (AMD EPYC).", "r²SCAN single point (10 atoms, 320 k-points): 10 s on 4 vCPUs (AMD EPYC).", "Together these used 68 vCPU-seconds."]}}